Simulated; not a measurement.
{"formula": "Ba2HfS4", "space_group": "P2_1/m", "property": "refractive index and optical absorption", "method": {"name": "r²SCAN+rVV10 by independent particles, moved to HSE06's gap, without excitons, local fields, phonons or spin–orbit coupling", "program": "dft", "known_error": "In our tests on 54 crystals with direct gaps over 1.2 eV, it missed the refractive index measured below the gap by 3% on average, while Abbe numbers were about a quarter too high, and absorption near the edge was often only half the measured."}, "notes": ["The onsets share the error of HSE06's gap. In our tests on 150 semiconductors to which it gave 1 to 4 eV, HSE06 missed the measured gap by 0.3 eV on average, and was up to about 1 eV too narrow in ionic ones.", "Coordinates of k are in the reciprocal axes of the conventional cell.", "The remaining notes are on the crystal's structure and ground state.", "The gap in r²SCAN+rVV10 is typically 20 to 30% too narrow, by our tests."], "structure": {"cell": {"a": 7.15, "b": 6.942, "c": 8.874, "beta": 109.12}, "sites": [["Ba", "2e", 0.2082, 0.25, 0.0475], ["Ba", "2e", 0.2801, 0.25, 0.5693], ["Hf", "2e", 0.7716, 0.25, 0.2027], ["S", "2e", 0.5702, 0.25, 0.3689], ["S", "2e", 0.5964, 0.25, 0.9249], ["S", "4f", 0.0016, 0.008, 0.7342]], "relaxed_in": "r²SCAN+rVV10", "starting_structure": "a calculated one from the Alexandria database"}, "values": {"refractive_index_at_long_wavelengths": 2.19, "electronic_permittivity": 4.8, "refractive_index_at_589_nm": 2.29, "refractive_index_at_589_nm_by_polarisation": {"along b": 2.27, "at 7° from c": 2.29, "nearly perpendicular to the bc plane": 2.31}, "birefringence_at_long_wavelengths": 0.032, "birefringence_at_589_nm": 0.033, "abbe_number": 16, "onset_of_direct_absorption_at_1_per_μm_eV": 3.77, "onset_above_band_gap_eV": 0.33, "onset_of_direct_absorption_at_10_per_μm_eV": 4.22, "direct_absorption_at_589_nm_per_μm": 0, "efficiency_of_an_ideal_solar_cell_0.5_μm_thick_by_direct_absorption_percent": 0.6}, "ground_state": {"method": "r²SCAN+rVV10", "program": "dft", "energy_above_hull_meV_per_atom": 100, "magnetic_order": "none"}, "notes_on_the_results": {"notes": ["Every transition is moved up by 0.58 eV, which makes the least direct gap 3.44 eV, as in HSE06. That is also its band gap.", "The transition across r²SCAN+rVV10's least direct gap, at the zone-boundary point k = (0.5, 0, 0), is forbidden or nearly so: its Kane energy 2|p|²/m is under 0.01 eV. The first transition at that point whose mean Kane energy is 1 eV or more lies 0.65 eV higher.", "Direct absorption that is under 1 per μm, but can still matter in a thick piece, begins at the least direct gap of 3.44 eV.", "Some polarisation reaches 1 per μm at 3.57 eV, and at 4.09 eV all of them do, a spread of 0.51 eV. The first polarisation lies along b and the last at 31° from a, 90° apart.", "Up to 10 eV, the mean ε₂, smoothed by 0.1 eV, has peaks of 6.9 at 4.8 eV, 6.2 at 7.0 eV and 5.9 at 7.9 eV.", "The remaining notes are on the crystal's structure and ground state.", "Another structure of this formula, one from the Materials Project in space group I4/mmm, lies 98 meV per atom below the crystal."]}, "run_times": {"this_property": ["HSE06 single point with band energies (14 atoms, 24 k-points, bands at 4 k-points): 34 s on 16 vCPUs (AMD EPYC).", "r²SCAN+rVV10 single point with independent-particle optics (14 atoms, 40 k-points, 174 bands, k·p interpolation between the k-points): 93 s on 4 vCPUs (AMD EPYC).", "r²SCAN+rVV10 single point with independent-particle optics (14 atoms, 40 k-points, 1 k-point for the optics, 61 empty bands): 50 s on 4 vCPUs (AMD EPYC).", "Together these used 19 vCPU-minutes."]}}